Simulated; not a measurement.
{"formula": "Cs2RbCdF5", "space_group": "Immm", "property": "band gap", "method": {"name": "HSE06, without phonons or spin–orbit coupling, but for the values that name the coupling", "program": "dft"}, "notes": ["Coordinates of k are in the reciprocal axes of the conventional cell."], "values": {"band_gap_eV": 6.17, "gap_type": "indirect", "valence_top_at": "zone-boundary point k = (0.5, 0, 0.5)", "conduction_bottom_at": "Γ", "least_direct_gap_eV": 6.37, "least_direct_gap_at": "Γ", "band_gap_with_spin_orbit_eV": 6.16}, "structure": {"cell": {"a": 4.393, "b": 6.479, "c": 13.92}, "sites": [["Cs", "4i", 0, 0, 0.287], ["Rb", "2b", 0, 0.5, 0.5], ["Cd", "2d", 0.5, 0, 0.5], ["F", "2c", 0.5, 0.5, 0], ["F", "8l", 0, 0.2575, 0.1148]], "relaxed_in": "r²SCAN", "starting_structure": "a calculated one from the Alexandria database"}, "ground_state": {"method": "r²SCAN", "program": "dft", "energy_above_hull_meV_per_atom": 45, "band_gap_eV": 4.98, "magnetic_order": "none"}, "notes_on_the_results": {"notes": ["The gap with spin–orbit coupling is HSE06's, less the 0.01 eV that the coupling takes from the gap in r²SCAN on this structure."], "on_the_method": {"known_error": "In our tests on 19 halides to which it gave over 6 eV, HSE06 was 2 eV narrower than the measured gap on average."}}, "run_times": {"this_property": ["HSE06 single point with band energies (9 atoms, 36 k-points, bands at 5 k-points): 18 s on 16 vCPUs (Intel Xeon).", "r²SCAN+SOC single point with band energies (9 atoms, 48 k-points, with a search for the band edges over many further k-points): 19 s on 16 vCPUs (Intel Xeon).", "Together these used 9.9 vCPU-minutes.", "Of these, the runs added for a study of the band edges with spin–orbit coupling (methods run: r²SCAN+SOC) used 5.1 vCPU-minutes.", "A calculation may also rest on runs that weren't added for it."]}}